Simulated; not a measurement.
{"formula": "CrSb3(PO4)6", "space_group": "R3", "property": "relaxed structure and formation energy", "method": {"name": "r²SCAN+U (U = 1 eV on Cr)", "program": "dft", "known_error": "On oxides and halides with a U in our tests, it missed measured formation enthalpies by 0.03 eV per atom and volumes by 1% on average. Its competing phases and elements may have used any of our builds. Put on one zero, their energies agreed within 0.13 meV per atom in nine of ten, but about one magnetic run in fifty ended in another state."}, "notes": ["The values with spin–orbit coupling rest on a further run, with no atom moved and the spins started along c. All the others leave it out.", "The hull is built from a list of measured and predicted phases of these elements, in the same method. Most of those were relaxed by a learned potential and then loosely by DFT, which in a few left the potential's cell as it was.", "The energies of the metals with a U, and of O₂, F₂ and Cl₂, each have a shift that is fitted to measured formation enthalpies.", "A label such as Sb1 counts that element's sites, in the structure's order.", "The formation energy is relative to Cr's fitted energy, rhombohedral Sb, black P (measured enthalpies usually start from red P or else from white P, which lies higher) and O₂'s fitted energy.", "Our list of phases has no other structure of this formula, so none was compared.", "In our tests on oxides, the gap in r²SCAN with a U missed measured ones by 0.5 eV on average, and was about as often too wide as too narrow.", "r²SCAN+U can choose the wrong magnetic order, or give one to a crystal that really has none."], "caution": "Some of these results are doubtful; see the notes after them.", "values": {"formation_energy_eV_per_atom": -2.208, "energy_above_hull_meV_per_atom": 0, "band_gap_eV": 2.78, "gap_is_direct": false, "least_direct_gap_eV": 2.83, "density_g_per_cm3": 3.71, "volume_Å3_per_atom": 12.99, "magnetic_order": "ferromagnetic", "kind_of_order_is_decided_in_this_method": false, "net_moment_μB_per_formula_unit": 3.0, "formation_energy_with_spin_orbit_eV_per_atom": -2.204, "band_gap_with_spin_orbit_eV": 2.79, "dimensions_of_bonding": 3, "is_polar": true, "nearest_neighbours_Å": {"P–O": 1.49, "Sb–O": 1.95, "Cr–O": 1.96}, "neighbours": {"Cr": "6 O (3 at 1.96 and 3 at 1.97 Å) [CrO₆ octahedron]", "Sb1, Sb2 and Sb3": "6 O at 1.95 to 1.96 Å [SbO₆ octahedron, angles 84 to 97°]", "P1 and P2": "4 O at 1.49 to 1.56 Å", "O1, O2, O4, O5, O6 and O8": "1 P at 1.54 to 1.56 Å and 1 Sb at 1.95 to 1.96 Å (P–O–Sb 136 to 153°)", "O3 and O7": "1 P at 1.49 Å and 1 Cr at 1.96 to 1.97 Å (P–O–Cr 138 to 142°)"}, "lowest_mixture_of_other_formulas": [{"formula": "SbO(PO4)", "space_group": "C2/c", "share_of_atoms": 0.618, "formation_energy_eV_per_atom": -2.045, "structure_is_from": "the Materials Project"}, {"formula": "CrP3O9", "space_group": "P2_1/c", "share_of_atoms": 0.382, "formation_energy_eV_per_atom": -2.431, "structure_is_from": "the Materials Project"}], "energy_above_that_mixture_meV_per_atom": -15}, "structure": {"cell": {"a": 8.295, "c": 22.232}, "sites": [["Cr", "3a", 0, 0, 0.0054], ["Sb", "3a", 0, 0, 0.2145], ["Sb", "3a", 0, 0, 0.5], ["Sb", "3a", 0, 0, 0.7086], ["P", "9b", 0.0033, 0.2853, 0.1051], ["P", "9b", 0.0016, 0.7127, 0.6085], ["O", "9b", 0.0819, 0.22, 0.7594], ["O", "9b", -0.001, 0.8029, 0.5479], ["O", "9b", 0.0819, 0.2197, 0.0568], ["O", "9b", -0.0271, 0.8034, 0.2687], ["O", "9b", 0.1434, 0.4611, 0.8332], ["O", "9b", 0.1978, 0.7527, 0.3244], ["O", "9b", 0.1938, 0.7527, 0.6223], ["O", "9b", 0.1314, 0.4969, 0.114]], "relaxed_in": "r²SCAN+U (U = 1 eV on Cr)", "before_relaxation": {"source": "a calculated one from the Materials Project", "space_group": "R3", "cell": {"a": 8.622, "c": 22.094}, "sites": [["Cr", "3a", 0, 0, 0], ["Sb", "3a", 0, 0, 0.2136], ["Sb", "3a", 0, 0, 0.5007], ["Sb", "3a", 0, 0, 0.7139], ["P", "9b", 0.0006, 0.2854, 0.1055], ["P", "9b", 0.0041, 0.7114, 0.6073], ["O", "9b", 0.028, 0.192, 0.7694], ["O", "9b", 0.0303, 0.8256, 0.5496], ["O", "9b", 0.0308, 0.2043, 0.0501], ["O", "9b", 0.0322, 0.8383, 0.2687], ["O", "9b", 0.1578, 0.4585, 0.8318], ["O", "9b", 0.1622, 0.7023, 0.3309], ["O", "9b", 0.1682, 0.6958, 0.6125], ["O", "9b", 0.1689, 0.4743, 0.1125]]}}, "notes_on_the_results": {"notes": ["DFT reaches this structure both by itself and after a learned potential has taken the relaxation's first steps. No distortion of lower symmetry was looked for, except any that an order of spins or orbitals brings, so the crystal may be unstable against one.", "The crystal's relaxation moved far from the starting structure.", "Through its 6 O, Cr shares corners with 6 P. Through its 6 O, each Sb shares corners with 6 P. Through its 4 O, each P shares corners with 1 Cr and 3 Sb.", "The relaxed crystal is itself among the listed phases, one from Alexandria.", "The magnetic order is undecided, since the lowest states are too close to rank with confidence. The spins lie 8.3 Å or more apart and hardly couple, so they would be paramagnetic at all but the lowest temperatures.", "Occupations of the d shells' natural orbitals, out of 1 for each spin, with U = 1 eV on Cr: Cr, majority 0.97 × 3, 0.26 × 2 and minority 0.22 × 2, 0.08 × 3.", "The band gap is indirect, from a point near k = (0.73, −0.36, 0.02) to Γ. Both edges of the gap belong to the majority spin. The least direct gap within one spin lies at Γ. Here k is in the reciprocal axes of the conventional cell."]}, "run_times": {"relaxation_and_ground_state": ["The learned potential PET-OMat, first guess at the structure, which DFT may not use (34 atoms): 18 s on 4 vCPUs (AMD EPYC).", "r²SCAN+U single point, 10 runs (spin-polarised): from 11 s (34 atoms, 25 k-points) to 3.1 min (68 atoms, 64 k-points) on 16 vCPUs (AMD EPYC), summing to 6.0 min.", "r²SCAN+U single point (34 atoms, 25 k-points, light settings): 18 s on 4 vCPUs (AMD EPYC).", "r²SCAN+U relaxation, 2 runs (34 atoms, spin-polarised): 13 s (25 k-points, 6 steps) and 23 s (16 k-points, 9 steps) on 16 vCPUs (AMD EPYC).", "r²SCAN+U single point with band energies, 3 runs (34 atoms, spin-polarised): from 20 s (16 k-points, bands at 13 k-points) to 60 s (128 k-points, bands at 45 k-points) on 16 vCPUs (AMD EPYC), summing to 2.1 min.", "r²SCAN+U+SOC single point with band energies (34 atoms, 16 k-points, bands at 13 k-points): 42 s on 16 vCPUs (AMD EPYC).", "Together these used 2.6 vCPU-hours."]}}